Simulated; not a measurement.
{"series": "Core levels after a step on α-cristobalite SiO₂(101) with 4.9 single silanols per nm²: M(NMe₂)₄ binds at O–H and loses NMe₂ as HNMe₂", "what_changes": "the central atom M", "about": "These values are gathered from the members' own records, and the series may have further members that aren't given here. A pair of members is compared in the methods that have both. The methods disagree on it if two put it in opposite orders, each by more than any stated margin, and it's otherwise too close to tell if one is within that margin. Signs are counted likewise. A percentage is null where the mean size is within the margin. Agreement between methods doesn't show that they're right.", "quantities": [{"quantity": "N 1s binding energy from the clean face's vacuum level, in eV", "methods_and_checks": ["Plane-wave PAW DFT in VASP 6.6.1, as the difference of total energies with and without a core hole, corrected on a surface for the hole's periodic images. Each functional takes the same structure, which r²SCAN+rVV10 in our DFT code relaxed, mostly from a learned potential's proposal. Each element's binding energies are tied to one measured line, so the functionals' agreement on their size shows little, and it's their changes between members that test them. The runs have a frozen core, and on our test molecules r²SCAN's 2p shifts of Al, Si, P and S were on average 6 to 7% larger than all-electron PySCF's, by up to 0.6 eV, and some metals' were off by as large a share or more. A small shift whose initial- and final-state parts nearly cancel can be off by a larger one. A member with unlike atoms of an element gives the sort that its note names. Unless the quantity names an element, that atom can be of another element from one member to the next, as the one that binds comes first. Outside metals each face has its own zero, its vacuum level, so a change of binding energy between faces includes that of their potentials, and spectra wouldn't show it as it stands. Members can differ in their site and coverage, and their own records have the known errors."], "members": [{"member": "Mo", "note": "1s of N in C6H18MoN3, bonded to 2 C and Mo; its sort is unchecked against measurements", "r²SCAN": 403.81, "HSE06": 403.87, "PBEsol": 403.98}, {"member": "Sn", "note": "1s of N in C6H18N3Sn, bonded to 2 C and Sn; the mean of 1 at 404.20 and 2 at 404.69 in r²SCAN; its sort is unchecked against measurements", "r²SCAN": 404.53, "HSE06": 404.62, "PBEsol": 404.68}, {"member": "V", "note": "1s of N in C6H18N3V, bonded to 2 C and V; its sort is unchecked against measurements", "r²SCAN": 403.53, "HSE06": 403.58, "PBEsol": 403.69}, {"member": "Zr", "note": "1s of N in C6H18N3Zr, bonded to 2 C and Zr; its sort is unchecked against measurements", "r²SCAN": 403.13, "HSE06": 403.16, "PBEsol": 403.31}], "agreement": {"margin": 0.1, "all methods": {"on_each_member's_sign": {"agree": 4, "disagree": 0}, "on_each_pair's_order": {"agree": 6, "disagree": 0}}, "HSE06 against r²SCAN": {"on_each_member's_sign": {"agree": 4, "disagree": 0}, "on_each_pair's_order": {"agree": 6, "disagree": 0}, "mean_difference": 0.0575, "mean_absolute_difference_as_percent_of_the_mean_size": 0.0, "mean_absolute_difference_in_changes_between_members_as_percent_of_their_mean_size": 4.2}, "PBEsol against r²SCAN": {"on_each_member's_sign": {"agree": 4, "disagree": 0}, "on_each_pair's_order": {"agree": 6, "disagree": 0}, "mean_difference": 0.165, "mean_absolute_difference_as_percent_of_the_mean_size": 0.0, "mean_absolute_difference_in_changes_between_members_as_percent_of_their_mean_size": 2.2}}}, {"quantity": "C 1s binding energy from the clean face's vacuum level, in eV", "methods_and_checks": ["Plane-wave PAW DFT in VASP 6.6.1, as the difference of total energies with and without a core hole, corrected on a surface for the hole's periodic images. Each functional takes the same structure, which r²SCAN+rVV10 in our DFT code relaxed, mostly from a learned potential's proposal. Each element's binding energies are tied to one measured line, so the functionals' agreement on their size shows little, and it's their changes between members that test them. The runs have a frozen core, and on our test molecules r²SCAN's 2p shifts of Al, Si, P and S were on average 6 to 7% larger than all-electron PySCF's, by up to 0.6 eV, and some metals' were off by as large a share or more. A small shift whose initial- and final-state parts nearly cancel can be off by a larger one. A member with unlike atoms of an element gives the sort that its note names. Unless the quantity names an element, that atom can be of another element from one member to the next, as the one that binds comes first. Outside metals each face has its own zero, its vacuum level, so a change of binding energy between faces includes that of their potentials, and spectra wouldn't show it as it stands. Members can differ in their site and coverage, and their own records have the known errors."], "members": [{"member": "Mo", "note": "1s of C in C6H18MoN3, bonded to 3 H and N; its sort is unchecked against measurements", "r²SCAN": 290.95, "HSE06": 291.01, "PBEsol": 290.9}, {"member": "Sn", "note": "1s of C in C6H18N3Sn, bonded to 3 H and N; its sort is unchecked against measurements", "r²SCAN": 291.4, "HSE06": 291.44, "PBEsol": 291.33}, {"member": "V", "note": "1s of C in C6H18N3V, bonded to 3 H and N; its sort is unchecked against measurements", "r²SCAN": 290.96, "HSE06": 290.99, "PBEsol": 290.9}, {"member": "Zr", "note": "1s of C in C6H18N3Zr, bonded to 3 H and N; its sort is unchecked against measurements", "r²SCAN": 290.67, "HSE06": 290.7, "PBEsol": 290.62}], "agreement": {"margin": 0.1, "all methods": {"on_each_member's_sign": {"agree": 4, "disagree": 0}, "on_each_pair's_order": {"agree": 5, "disagree": 0, "too_close_to_tell": 1}}, "HSE06 against r²SCAN": {"on_each_member's_sign": {"agree": 4, "disagree": 0}, "on_each_pair's_order": {"agree": 5, "disagree": 0, "too_close_to_tell": 1}, "mean_difference": 0.04, "mean_absolute_difference_as_percent_of_the_mean_size": 0.0, "mean_absolute_difference_in_changes_between_members_as_percent_of_their_mean_size": 4.5}, "PBEsol against r²SCAN": {"on_each_member's_sign": {"agree": 4, "disagree": 0}, "on_each_pair's_order": {"agree": 5, "disagree": 0, "too_close_to_tell": 1}, "mean_difference": -0.0575, "mean_absolute_difference_as_percent_of_the_mean_size": 0.0, "mean_absolute_difference_in_changes_between_members_as_percent_of_their_mean_size": 3.2}}}, {"quantity": "shift from the substrate's own line, of a surface atom that the species has changed, in eV", "methods_and_checks": ["Plane-wave PAW DFT in VASP 6.6.1, as the difference of total energies with and without a core hole, corrected on a surface for the hole's periodic images. Each functional takes the same structure, which r²SCAN+rVV10 in our DFT code relaxed, mostly from a learned potential's proposal. Each element's binding energies are tied to one measured line, so the functionals' agreement on their size shows little, and it's their changes between members that test them. The runs have a frozen core, and on our test molecules r²SCAN's 2p shifts of Al, Si, P and S were on average 6 to 7% larger than all-electron PySCF's, by up to 0.6 eV, and some metals' were off by as large a share or more. A small shift whose initial- and final-state parts nearly cancel can be off by a larger one. A member with unlike atoms of an element gives the sort that its note names. Unless the quantity names an element, that atom can be of another element from one member to the next, as the one that binds comes first. Outside metals each face has its own zero, its vacuum level, so a change of binding energy between faces includes that of their potentials, and spectra wouldn't show it as it stands. Members can differ in their site and coverage, and their own records have the known errors."], "members": [{"member": "Mo", "note": "1s of surface O bonded to Si, and to Mo of the species; its sort is unchecked against measurements", "r²SCAN": -1.55, "HSE06": -1.53, "PBEsol": -1.46}, {"member": "Sn", "note": "1s of surface O bonded to Si, and to Sn of the species; its sort is unchecked against measurements", "r²SCAN": -0.79, "HSE06": -0.79, "PBEsol": -0.73}, {"member": "V", "note": "1s of surface O bonded to Si, and to V of the species; its sort is unchecked against measurements", "r²SCAN": -1.59, "HSE06": -1.58, "PBEsol": -1.52}, {"member": "Zr", "note": "1s of surface O bonded to Si, and to Zr of the species; its sort is unchecked against measurements", "r²SCAN": -1.74, "HSE06": -1.73, "PBEsol": -1.67}], "agreement": {"margin": 0.1, "all methods": {"on_each_member's_sign": {"agree": 4, "disagree": 0}, "on_each_pair's_order": {"agree": 5, "disagree": 0, "too_close_to_tell": 1}}, "HSE06 against r²SCAN": {"on_each_member's_sign": {"agree": 4, "disagree": 0}, "on_each_pair's_order": {"agree": 5, "disagree": 0, "too_close_to_tell": 1}, "mean_difference": 0.01, "mean_absolute_difference_as_percent_of_the_mean_size": 0.7, "mean_absolute_difference_in_changes_between_members_as_percent_of_their_mean_size": 2.1}, "PBEsol against r²SCAN": {"on_each_member's_sign": {"agree": 4, "disagree": 0}, "on_each_pair's_order": {"agree": 5, "disagree": 0, "too_close_to_tell": 1}, "mean_difference": 0.0725, "mean_absolute_difference_as_percent_of_the_mean_size": 5.1, "mean_absolute_difference_in_changes_between_members_as_percent_of_their_mean_size": 3.1}}}]}